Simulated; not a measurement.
{"step": "IrH(CO)* → Ir(CO)* + H*", "face": "Ir(111)", "about": "Part of a network of reactions for the thermal atomic layer deposition of Ir on itself. The slab was cut from the crystal at rev-vdW-DF2's lattice (a = 3.859 Å), and is 11.1 Å thick, with its lowest 67% of atoms held. In rev-vdW-DF2's tests of this slab with Cl, CO and an adatom, a finer k-mesh than the energies' moved an energy of adsorption by up to 0.02 eV (1.0%), a wider cell (where the site was the same) by 0.05 eV (2.3%), and more held layers by 0.06 eV (2.9%), where the percentages are of those energies' mean size.", "method": "Plane-wave PAW DFT in our DFT code. rev-vdW-DF2 made the structures and vibrations, from starts that learned potentials proposed, and r²SCAN+rVV10, optB88-vdW and RPBE are single points on those structures. optB88-vdW is close kin to rev-vdW-DF2, so their agreement shows little, and RPBE has no dispersion, so it binds large fragments too weakly. A star marks what is adsorbed. Each fragment is alone in its cell on a clean face, where a film that grows is crowded and rough. Energies are electronic, with no zero-point energy unless they say so. The slab is Ir96, with its lowest 64 atoms held, in a cell of 1.03 nm² by 30 Å, with a dipole correction. Its k-mesh is 2×2 shifted for structures and 3×3 shifted for energies, which are extrapolated from a Gaussian smearing of 0.2 eV. Each energy had a search for lower electronic states. rev-vdW-DF2's also tested for a magnet, and the other methods have spin only where it found one. Wavenumbers are with the slab held still, so by the reduced mass the stretch of a bond to one of its atoms is too low, by up to about half where that atom is much the lighter. Reactants and products are each at their lowest found, and apart, from runs that aren't among those timed here. Atoms count as bonded within 1.22 times the sum of their covalent radii plus 0.1 Å, and hollows of different stacking aren't told apart.", "search": "The learned potential PET-MAD began 18 scans and 40 guesses with the bonds half made, and refined the lowest, which it also tried at 24 other places. Another learned potential climbed from 32 copies of the lowest tops. DFT tried 3 of the lowest paths, and a lower one may exist. Moves between sites and conformers are taken to be faster than the step. One calculator jumped between all these structures, which is the likely cause of any warning on its trajectory's energy.", "known_errors": ["Against 15 barriers of small molecules on Ru, Rh, Ir and NiAl, derived from measurements (three are those of functionals that match molecular beams, one of them RPBE), the mean absolute error was 0.41 eV (46% of the mean size) in rev-vdW-DF2, 0.50 (55%) in r²SCAN+rVV10, 0.35 (39%) in optB88-vdW and 0.16 (18%) in RPBE. On average rev-vdW-DF2 put the 7 from the gas 0.56 eV (77%) too low, the 5 splittings on the surface 0.29 eV (31%) too low and the 3 recombinations 0.28 eV (22%) too high. In rev-vdW-DF2, 29 differences between them of over 0.2 eV (0.87 on average) were 58% off, and 86% had the right sign. So rev-vdW-DF2 missed our pass mark (0.2 eV and 25%, with differences under 50% off and 85% right in sign). RPBE met it. Trends between faces are barely tested. No measured case had a halogen, a precursor or a large ligand, or was on Mo or a silicide.", "In all 26 whole reactions that were checked against tabulated enthalpies (of metal halides, carbonyls and RuO₄), all four methods put the way from the gaseous precursor to the film too far uphill, by a mean 1.6 to 1.9 eV a molecule (47% to 57% of the mean size). Their spread doesn't show this error, and how it's shared among the steps is unknown.", "A random 162 steps were searched again on PET-MAD alone, about three times as hard and from another seed. In rev-vdW-DF2 its top was over 0.1 eV lower (about 14% of a typical barrier) in 24, and that much higher in 11. Only 10 of the lower ones were converged saddles that lead to the products, and those were at most 0.5 eV lower.", "As a test of the program alone, VASP made r²SCAN+rVV10 single points on the same structures for 1099 steps of smaller fragments without spin. Its barriers differed from our DFT code's by a mean 0.004 eV (0.6% of their mean size), and by at most 0.03."], "outcome": "The top is a saddle that was converged on DFT's forces, with a negative curvature along its mode. DFT relaxations from its two sides gave the structures before and after it. Those could stop at 0.05 eV/Å, so either may be a shelf and no true minimum.", "top_above_the_reactants_eV": {"rev-vdW-DF2": 0.3, "r²SCAN+rVV10": 0.32, "optB88-vdW": 0.31, "RPBE": 0.3, "range": "0.02 eV, 7% of their mean size (0.02 eV without RPBE)"}, "reaction_energy_eV": {"rev-vdW-DF2": 0.14, "r²SCAN+rVV10": 0.17, "optB88-vdW": 0.13, "RPBE": 0.13, "range": "0.04 eV, 28% of their mean size (0.04 eV without RPBE)", "signs": "agree"}, "rates": {"about": "By transition-state theory, at kT/h over the highest in free energy of the top and the two sides, with no tunnelling, diffusion or count of equivalent paths. Where two fragments meet, a constant is per site, and is to be multiplied by both coverages. The adsorbate's atoms vibrate harmonically on a rigid slab, with imaginary modes and those under 50 cm⁻¹ raised to that, which understates the entropy of what is loosely bound.", "°C": [200, 300, 400], "forward": {"rev-vdW-DF2_zero_point_change_to_the_top_eV": -0.07, "rev-vdW-DF2_prefactor_over_the_top_at_300_°C_per_s": "1.6e+13", "log10_rate_constant_per_s": {"rev-vdW-DF2": [10.7, 11.2, 11.5], "r²SCAN+rVV10": [10.4, 10.9, 11.3], "optB88-vdW": [10.5, 11.0, 11.4], "RPBE": [10.7, 11.2, 11.5], "range": [0.3, 0.3, 0.2], "range_without_RPBE": [0.3, 0.3, 0.2]}}, "backward": {"rev-vdW-DF2_zero_point_change_to_the_top_eV": -0.05, "rev-vdW-DF2_prefactor_over_the_top_at_300_°C_per_s": "8.4e+12", "log10_rate_constant_per_s": {"rev-vdW-DF2": [11.9, 12.1, 12.2], "r²SCAN+rVV10": [11.9, 12.1, 12.2], "optB88-vdW": [11.6, 11.8, 12.0], "RPBE": [11.6, 11.9, 12.1], "range": [0.3, 0.3, 0.2], "range_without_RPBE": [0.3, 0.3, 0.2]}}}, "in_rev-vdW-DF2": {"apart": {"IrH(CO)*": "Ir to 3 Ir; H to 1 Ir", "Ir(CO)*": "Ir to 3 Ir", "H*": "H to 1 Ir"}, "along_the_path": {"before": {"eV_against_the_top_on_the_structures_mesh": -0.29, "parting_Ir1–H4_Å": 1.92, "bonded": "Ir to 3 Ir; H to 1 Ir"}, "top": {"eV_against_the_top_on_the_structures_mesh": 0.0, "parting_Ir1–H4_Å": 2.94, "bonded": "Ir to 3 Ir; H to 1 Ir"}, "after": {"eV_against_the_top_on_the_structures_mesh": -0.01, "parting_Ir1–H4_Å": 3.12, "bonded": "Ir to 3 Ir; H to 2 Ir"}}, "at_the_top": {"bonds_to_the_slab_Å": {"Ir1–Ir(s)": [2.52, 2.53, 2.67], "H4–Ir(s)": [1.68]}, "own_bonds_Å": {"Ir1–C2": 1.84, "C2–O3": 1.16}, "bader_charge_e": -0.06, "bader_charges_e": {"Ir1": 0.19, "C2": 0.91, "O3": -1.09, "H4": -0.08}, "work_function_eV": {"clean": 5.75, "with_it": 5.64}, "d_band_centre_of_the_bonded_atoms_when_clean_eV": -2.13, "largest_move_of_a_slab_atom_Å": 0.11, "wavenumbers_cm-1": "379i 42 52 77 83 142 289 444 453 515 1677 1967", "structure_Å": "Ir1 0.00 0.00 2.04; C2 -0.04 -1.43 3.20; O3 -0.08 -2.37 3.87; H4 0.54 2.81 1.34; Ir(s) -1.45 -0.61 0.05; Ir(s) 1.42 -0.62 0.05; Ir(s) -0.03 1.83 0.09"}}, "run_times": ["a search for a fragment's poses with the learned potential PET-MAD (100 atoms): 844 s on 16 vCPUs (AMD EPYC).", "a search for a step's saddles with the learned potential PET-MAD (100 atoms): 1,072 s on 16 vCPUs (AMD EPYC).", "rev-vdW-DF2 search for a saddle and its ends in our DFT code, with the learned potential PET-MAD choosing the steps, 2 runs (100 atoms): 719 to 1,954 s each on 16 vCPUs (AMD EPYC).", "rev-vdW-DF2 relaxation of a slab in our DFT code (96 atoms): 58 s on 16 vCPUs (AMD EPYC).", "rev-vdW-DF2 single point on a slab in our DFT code, with a search for lower electronic states, 3 runs (96 to 100 atoms): 37 to 776 s each on 16 vCPUs (AMD EPYC).", "r²SCAN+rVV10 single point on a slab in our DFT code, with a search for lower electronic states, 2 runs (96 to 100 atoms): 276 to 393 s each on 16 vCPUs (AMD EPYC).", "optB88-vdW single point on a slab in our DFT code, with a search for lower electronic states, 2 runs (96 to 100 atoms): 70 to 126 s each on 16 vCPUs (AMD EPYC).", "RPBE single point on a slab in our DFT code, with a search for lower electronic states, 2 runs (96 to 100 atoms): 52 to 101 s each on 16 vCPUs (AMD EPYC).", "searches for saddles and their ends with a learned potential, and not DFT (100 atoms): 17 s on one shared H100.", "rev-vdW-DF2 force constants of an adsorbate by finite differences in our DFT code (100 atoms): 763 s on 16 vCPUs (AMD EPYC)."]}